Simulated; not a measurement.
{"formula": "K3CdB5O10", "space_group": "P2_1/c", "property": "refractive index and optical absorption", "method": {"name": "r²SCAN by independent particles, moved to HSE06's gap, without excitons, local fields, phonons or spin–orbit coupling", "program": "dft", "known_error": "In our tests on 54 crystals with direct gaps over 1.2 eV, it missed the refractive index measured below the gap by 3% on average, while Abbe numbers were about a quarter too high, and absorption near the edge was often only half the measured."}, "notes": ["The remaining notes are on the crystal's structure and ground state.", "The gap in r²SCAN is typically 20 to 30% too narrow, by our tests."], "structure": {"cell": {"a": 7.563, "b": 18.825, "c": 8.364, "beta": 120.75}, "sites": [["K", "4e", 0.1064, 0.0778, 0.132], ["K", "4e", 0.1334, 0.0636, 0.6959], ["K", "4e", 0.3076, 0.7471, 0.0735], ["Cd", "4e", 0.4113, 0.5891, 0.3638], ["B", "4e", 0.0251, 0.1858, 0.3461], ["B", "4e", 0.2748, 0.2178, -0.0123], ["B", "4e", 0.3558, 0.5718, 0.9839], ["B", "4e", 0.3765, 0.565, 0.7007], ["B", "4e", 0.4003, 0.1544, 0.5513], ["O", "4e", 0.07, 0.2415, 0.8836], ["O", "4e", 0.1619, 0.6667, 0.2866], ["O", "4e", 0.1802, 0.1372, 0.4466], ["O", "4e", 0.2748, 0.5462, 0.0815], ["O", "4e", 0.2811, 0.5457, 0.8017], ["O", "4e", 0.3275, 0.5279, 0.5452], ["O", "4e", 0.3057, 0.1477, 0.0033], ["O", "4e", 0.4298, 0.2319, 0.5656], ["O", "4e", 0.5024, 0.6246, 0.0487], ["O", "4e", 0.5067, 0.6226, 0.7608]], "relaxed_in": "r²SCAN", "starting_structure": "a measured one from the Crystallography Open Database"}, "values": {"refractive_index_at_long_wavelengths": 1.56, "electronic_permittivity": 2.44, "refractive_index_at_589_nm": 1.57, "refractive_index_at_589_nm_by_polarisation": {"at 17° from c": 1.56, "along b": 1.58, "at 48° from a": 1.58}, "birefringence_at_long_wavelengths": 0.015, "birefringence_at_589_nm": 0.015, "abbe_number": 66, "onset_of_direct_absorption_at_1_per_μm_eV": 5.94, "onset_above_band_gap_eV": 0.27, "onset_of_direct_absorption_at_10_per_μm_eV": 7.08, "direct_absorption_at_589_nm_per_μm": 0, "efficiency_of_an_ideal_solar_cell_0.5_μm_thick_by_direct_absorption_percent": 0.0}, "ground_state": {"method": "r²SCAN", "program": "dft", "energy_above_hull_meV_per_atom": 2, "magnetic_order": "none"}, "notes_on_the_results": {"notes": ["Every transition is moved up by 1.17 eV, which makes the least direct gap 5.73 eV, as in HSE06. The band gap in HSE06 is 5.67 eV, and without phonons nothing is absorbed between the two.", "The transition across r²SCAN's least direct gap, at Γ, is forbidden or nearly so: its Kane energy 2|p|²/m is under 0.01 eV. No transition at that point up to 3.0 eV higher has a mean Kane energy of 1 eV.", "Some polarisation reaches 1 per μm at 5.81 eV, and at 6.21 eV all of them do, a spread of 0.40 eV. The first polarisation lies along b and the last nearly perpendicular to the bc plane, 90° apart.", "Up to 13 eV, the mean ε₂, smoothed by 0.1 eV, has peaks of 2.0 at 9.6 eV and 2.0 at 12.4 eV.", "The onsets share the error of HSE06's gap. In our tests on crystals other than halides to which it gave 4 to 6 eV, HSE06 missed 14 measured band gaps by 0.4 eV on average, nearly always too narrow, and 28 edges of absorption by as much, either way."]}, "run_times": {"this_property": ["HSE06 single point with band energies (76 atoms, 6 k-points, bands at 7 k-points): 2.4 min on 32 vCPUs (AMD EPYC).", "r²SCAN single point with independent-particle optics, 2 runs (76 atoms, 20 k-points): 37 s (1 k-point for the optics, 140 empty bands) and 35 min (220 empty bands, k·p interpolation between the k-points) on 16 vCPUs (AMD EPYC).", "Together these used 11 vCPU-hours."]}}